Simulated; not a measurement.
{"series": "Permittivity and gap: rutile TiO₂ with 1 Mg for Ti and 1 O vacancy in 8 formula units, in the lowest arrangement found, as a (hkl) film at 0% biaxial strain", "what_changes": "the film's plane", "about": "These values are gathered from the members' own records, and the series may have further members that aren't given here. A pair of members is compared in the methods that have both. The methods disagree on it if two put it in opposite orders, each by more than any stated margin, and it's otherwise too close to tell if one is within that margin. Signs are counted likewise. A percentage is null where the mean size is within the margin. Agreement between methods doesn't show that they're right.", "quantities": [{"quantity": "1000 over the static permittivity normal to the film", "methods_and_checks": ["DFT in VASP at 0 K, in small ordered cells, from structures that the learned potential PET-MAD proposed. Each functional has its own relaxations. A ferroelectric cell's permittivity is that of one frozen domain. So a dopant or strain that makes it more polar can lower it here, and yet raise it at room temperature, by bringing the Curie point nearer. No such permittivity has a check against measurements. Of the checks against measurements that bear on such cells, r²SCAN+rVV10 passed 1 and missed 4, as the members' records say. It missed the check of changes with doping and alloying. A doped cell is one arrangement in one shape of cell, either of which can decide the sign of a change. Undoped rutile TiO₂ is much too soft here. Its permittivity in r²SCAN+rVV10 is about 270 along a and 440 along c, against a measured 90 and 167 at room temperature, and 115 and 251 at 4 K (Samara and Peercy). So it probably turns polar too readily with strain or dopants. In PBEsol even the stress-free crystal distorts, by its vibration at (½, ½, ¼), which the real one doesn't."], "members": [{"member": "(001)", "note": "By formal charges, its ions' shifts give a polarisation in µC/cm² of 14.5 in r²SCAN+rVV10, 16.1 in PBEsol and 15.5 in the LDA. Its own record lists a doubt.", "r²SCAN+rVV10": 10.2, "PBEsol": 7.2, "LDA": 11.7}, {"member": "(110)", "note": "By formal charges, its ions' shifts give a polarisation in µC/cm² of 14.5 in r²SCAN+rVV10, 16.1 in PBEsol and 15.5 in the LDA. Its own record lists a doubt.", "r²SCAN+rVV10": 14.5, "PBEsol": 13.3, "LDA": 15.4}], "agreement": {"margin": 0.4, "all methods": {"on_each_member's_sign": {"agree": 2, "disagree": 0}, "on_each_pair's_order": {"agree": 1, "disagree": 0}}, "PBEsol against r²SCAN+rVV10": {"on_each_member's_sign": {"agree": 2, "disagree": 0}, "on_each_pair's_order": {"agree": 1, "disagree": 0}, "mean_difference": -2.1, "mean_absolute_difference_as_percent_of_the_mean_size": 17.0, "mean_absolute_difference_in_changes_between_members_as_percent_of_their_mean_size": 41.9}, "LDA against r²SCAN+rVV10": {"on_each_member's_sign": {"agree": 2, "disagree": 0}, "on_each_pair's_order": {"agree": 1, "disagree": 0}, "mean_difference": 1.2, "mean_absolute_difference_as_percent_of_the_mean_size": 9.7, "mean_absolute_difference_in_changes_between_members_as_percent_of_their_mean_size": 14.0}}}, {"quantity": "1000 over the mean static permittivity", "methods_and_checks": ["DFT in VASP at 0 K, in small ordered cells, from structures that the learned potential PET-MAD proposed. Each functional has its own relaxations. A ferroelectric cell's permittivity is that of one frozen domain. So a dopant or strain that makes it more polar can lower it here, and yet raise it at room temperature, by bringing the Curie point nearer. No such permittivity has a check against measurements. Of the checks against measurements that bear on such cells, r²SCAN+rVV10 passed 1 and missed 4, as the members' records say. It missed the check of changes with doping and alloying. A doped cell is one arrangement in one shape of cell, either of which can decide the sign of a change. Undoped rutile TiO₂ is much too soft here. Its permittivity in r²SCAN+rVV10 is about 270 along a and 440 along c, against a measured 90 and 167 at room temperature, and 115 and 251 at 4 K (Samara and Peercy). So it probably turns polar too readily with strain or dopants. In PBEsol even the stress-free crystal distorts, by its vibration at (½, ½, ¼), which the real one doesn't."], "members": [{"member": "(001)", "note": "By formal charges, its ions' shifts give a polarisation in µC/cm² of 14.5 in r²SCAN+rVV10, 16.1 in PBEsol and 15.5 in the LDA. Its own record lists a doubt.", "r²SCAN+rVV10": 12.7, "PBEsol": 9.6, "LDA": 14.2}, {"member": "(110)", "note": "By formal charges, its ions' shifts give a polarisation in µC/cm² of 14.5 in r²SCAN+rVV10, 16.1 in PBEsol and 15.5 in the LDA. Its own record lists a doubt.", "r²SCAN+rVV10": 12.7, "PBEsol": 9.5, "LDA": 14.2}], "agreement": {"margin": 0.3, "all methods": {"on_each_member's_sign": {"agree": 2, "disagree": 0}, "on_each_pair's_order": {"agree": 0, "disagree": 0, "too_close_to_tell": 1}}, "PBEsol against r²SCAN+rVV10": {"on_each_member's_sign": {"agree": 2, "disagree": 0}, "on_each_pair's_order": {"agree": 0, "disagree": 0, "too_close_to_tell": 1}, "mean_difference": -3.15, "mean_absolute_difference_as_percent_of_the_mean_size": 24.8, "mean_absolute_difference_in_changes_between_members_as_percent_of_their_mean_size": null}, "LDA against r²SCAN+rVV10": {"on_each_member's_sign": {"agree": 2, "disagree": 0}, "on_each_pair's_order": {"agree": 0, "disagree": 0, "too_close_to_tell": 1}, "mean_difference": 1.5, "mean_absolute_difference_as_percent_of_the_mean_size": 11.8, "mean_absolute_difference_in_changes_between_members_as_percent_of_their_mean_size": null}}}, {"quantity": "the permittivity between fields of ±1 MV/cm normal to the film", "methods_and_checks": ["DFT in VASP at 0 K, in small ordered cells, from structures that the learned potential PET-MAD proposed. Each functional has its own relaxations. Of the checks against measurements that bear on such cells, r²SCAN+rVV10 passed none and missed 1, as the members' records say. A doped cell is one arrangement in one shape of cell, either of which can decide the sign of a change."], "members": [{"member": "(001)", "note": "Its own record lists a doubt.", "r²SCAN+rVV10": 93.3, "PBEsol": 119.0, "LDA": 82.2}, {"member": "(110)", "note": "Its own record lists a doubt.", "r²SCAN+rVV10": 74.2, "PBEsol": 81.9, "LDA": 65.2}], "agreement": {"margin": 2.5, "all methods": {"on_each_member's_sign": {"agree": 2, "disagree": 0}, "on_each_pair's_order": {"agree": 1, "disagree": 0}}, "PBEsol against r²SCAN+rVV10": {"on_each_member's_sign": {"agree": 2, "disagree": 0}, "on_each_pair's_order": {"agree": 1, "disagree": 0}, "mean_difference": 16.7, "mean_absolute_difference_as_percent_of_the_mean_size": 19.9, "mean_absolute_difference_in_changes_between_members_as_percent_of_their_mean_size": 94.2}, "LDA against r²SCAN+rVV10": {"on_each_member's_sign": {"agree": 2, "disagree": 0}, "on_each_pair's_order": {"agree": 1, "disagree": 0}, "mean_difference": -10.0, "mean_absolute_difference_as_percent_of_the_mean_size": 12.0, "mean_absolute_difference_in_changes_between_members_as_percent_of_their_mean_size": 11.0}}}, {"quantity": "the gap, in eV", "methods_and_checks": ["DFT in VASP at 0 K, in small ordered cells, from structures that the learned potential PET-MAD proposed. Each functional has its own relaxations, but for the hybrids and any G₀W₀, which are on the r²SCAN+rVV10 structures. Of the checks against measurements that bear on such cells, HSE06 passed 1 and missed none, as the members' records say. A doped cell is one arrangement in one shape of cell, either of which can decide the sign of a change."], "members": [{"member": "(001)", "note": "Its own record lists a doubt.", "r²SCAN+rVV10": 2.58, "PBEsol": 2.21, "LDA": 2.19, "HSE06": 3.78, "dielectric-dependent hybrid": 3.65}, {"member": "(110)", "note": "Its own record lists a doubt.", "r²SCAN+rVV10": 2.58, "PBEsol": 2.21, "LDA": 2.19, "HSE06": 3.78, "dielectric-dependent hybrid": 3.65}], "agreement": {"margin": 0.02, "all methods": {"on_each_member's_sign": {"agree": 2, "disagree": 0}, "on_each_pair's_order": {"agree": 0, "disagree": 0, "too_close_to_tell": 1}}, "PBEsol against r²SCAN+rVV10": {"on_each_member's_sign": {"agree": 2, "disagree": 0}, "on_each_pair's_order": {"agree": 0, "disagree": 0, "too_close_to_tell": 1}, "mean_difference": -0.37, "mean_absolute_difference_as_percent_of_the_mean_size": 14.3, "mean_absolute_difference_in_changes_between_members_as_percent_of_their_mean_size": null}, "LDA against r²SCAN+rVV10": {"on_each_member's_sign": {"agree": 2, "disagree": 0}, "on_each_pair's_order": {"agree": 0, "disagree": 0, "too_close_to_tell": 1}, "mean_difference": -0.39, "mean_absolute_difference_as_percent_of_the_mean_size": 15.1, "mean_absolute_difference_in_changes_between_members_as_percent_of_their_mean_size": null}, "HSE06 against r²SCAN+rVV10": {"on_each_member's_sign": {"agree": 2, "disagree": 0}, "on_each_pair's_order": {"agree": 0, "disagree": 0, "too_close_to_tell": 1}, "mean_difference": 1.2, "mean_absolute_difference_as_percent_of_the_mean_size": 46.5, "mean_absolute_difference_in_changes_between_members_as_percent_of_their_mean_size": null}, "dielectric-dependent hybrid against r²SCAN+rVV10": {"on_each_member's_sign": {"agree": 2, "disagree": 0}, "on_each_pair's_order": {"agree": 0, "disagree": 0, "too_close_to_tell": 1}, "mean_difference": 1.07, "mean_absolute_difference_as_percent_of_the_mean_size": 41.5, "mean_absolute_difference_in_changes_between_members_as_percent_of_their_mean_size": null}}}]}